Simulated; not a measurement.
{"fragment": "RuF5", "formula": "RuF5", "covered_by": "CH3*, 6 in the cell, or 5.9 a nm²", "face": "Ru(0001)", "about": "Part of a network of reactions for the thermal atomic layer deposition of Ru on itself. The slab was cut from the crystal at rev-vdW-DF2's lattice (a = 2.711, c = 4.276 Å), and is 6.4 Å thick, with its lowest 50% of atoms held. In rev-vdW-DF2's tests of this slab with Cl, CO and an adatom, a finer k-mesh than the energies' moved an energy of adsorption by up to 0.01 eV (0.5%), a wider cell (where the site was the same) by 0.01 eV (0.6%), and more held layers by 0.07 eV (3.3%), where the percentages are of those energies' mean size.", "method": "Plane-wave PAW DFT in our DFT code. rev-vdW-DF2 made the structures and vibrations, from starts that learned potentials proposed, and r²SCAN+rVV10, optB88-vdW and RPBE are single points on those structures. optB88-vdW is close kin to rev-vdW-DF2, so their agreement shows little. RPBE has no dispersion, so it binds large fragments too weakly, to the slab and to each other. A star marks what is adsorbed. Energies are electronic, with no zero-point energy unless they say so. PET-MAD ran with D3 dispersion. The slab is Ru64, with its lowest 32 atoms held, in a cell of 1.02 nm² by 22.5 Å, with a dipole correction. Its k-mesh is 2×2 shifted for structures and 3×3 shifted for energies, which are extrapolated from a Gaussian smearing of 0.2 eV. Each energy had a search for lower electronic states. rev-vdW-DF2's also tested for a magnet, and the other methods have spin only where it found one. In a bond or a structure the slab's atoms are marked (s) and the layer's (l), and z is from the slab's highest atom under the layer alone. Atoms count as bonded within 1.22 times the sum of their covalent radii plus 0.1 Å, and hollows of different stacking aren't told apart. Wavenumbers are with the slab held still, so by the reduced mass the stretch of a bond to one of its atoms is too low, by up to about half where that atom is much the lighter. The layer is held still too, so the stretch of a heavy atom's bond to one of its light atoms can be several times too low. The layer's copies are spectators, and whatever the equation names is added to them. Every structure has that same count, which stay whole on the slab but are arranged anew, and its energy is taken against the layer alone, as its own search arranged it, which needn't be the lowest way. What is added can squeeze the spectators into the rest of a small cell, which can cost more than on a wide face at this coverage. Only a metal atom that is added, bare or in a complex, may bond to spectators, and not if one of its ligands is their like. Any other bond to one counts as another species, and so as another step. Whether such a layer would form, or last at a process's temperature, isn't tested here.", "the_layer_alone_in_rev-vdW-DF2": {"copies_by_their_bonds": {"C to 3 Ru": 4, "C to 2 Ru": 2}}, "known_errors": ["Against 9 binding energies of H, O and small molecules on Ru, Rh and Ir, derived from measurements, the mean absolute error was 0.33 eV (29% of the mean size) in rev-vdW-DF2, 0.49 (43%) in r²SCAN+rVV10, 0.33 (29%) in optB88-vdW and 0.29 (25%) in RPBE. In rev-vdW-DF2, all of them were too strong. RPBE's error is mostly that of NH₃ and two alkanes, which it binds too weakly or not at all. In rev-vdW-DF2, 7 differences between them of over 0.2 eV (0.61 on average) were 25% off, and 100% had the right sign. So rev-vdW-DF2 missed our pass mark (0.2 eV and 25%, with differences under 50% off and 85% right in sign). Trends between faces are barely tested. No measured case had a halogen, a precursor or a large ligand, or was on Mo or a compound.", "In all 26 whole reactions that were checked against tabulated enthalpies (of metal halides, carbonyls and RuO₄), all four methods put the way from the gaseous precursor to the film too far uphill, by a mean 1.6 to 1.9 eV a molecule (47% to 57% of the mean size). Their spread doesn't show this error, and how it's shared among the steps is unknown.", "That check is of clean faces. Among spectators only two values were checked, water's binding among O on Ru and CO's barrier to burning among O on Rh (with 0.44 of a layer, against the measured 0.5), and the mean absolute error was 0.18 eV (20% of the mean size) in rev-vdW-DF2, 0.33 (37%) in r²SCAN+rVV10, 0.18 (21%) in optB88-vdW and 0.27 (30%) in RPBE. These are too few for a pass.", "A lower arrangement may exist. A fragment that is no step's reactant has seldom had such a start.", "Of 161 random states and tops on covered faces, a search twice as long from another seed found one lower by over 0.1 eV for 29 (18%), by 1.12 eV at most, and only a higher one for 25. It found one for 1 of the 2 that had none.", "In 14 random cases with no spin in the narrower cells, VASP's r²SCAN+rVV10 gave the saddles' heights over their two ends within 0.008 eV of this program's on average (1.0% of their mean size), and 0.04 eV at worst."], "search": "The learned potential PET-MAD relaxed 56 starts, and then 32 changes to the lowest. The starts brought the free molecule down onto the layer or into a hole in it, or took its poses from the clean face, so a lower form may lie behind a barrier. Another learned potential relaxed the lowest again. DFT relaxed 5 of the proposed structures.", "reaction": "RuF5(g) → RuF5*", "its_energy_eV": {"covered": {"rev-vdW-DF2": -4.33, "r²SCAN+rVV10": -4.69, "optB88-vdW": -4.65, "RPBE": -2.3, "range": "2.39 eV, 60% of their mean size (0.36 eV without RPBE)", "signs": "agree"}, "clean": {"rev-vdW-DF2": -4.43, "r²SCAN+rVV10": -4.91, "optB88-vdW": -4.51, "RPBE": -2.82}}, "rise_from_the_clean_face_eV": {"rev-vdW-DF2": 0.1, "r²SCAN+rVV10": 0.22, "optB88-vdW": -0.14, "RPBE": 0.52, "range": "0.66 eV, 269% of their mean size (0.36 eV without RPBE)", "signs": "differ"}, "entrance": "PET-MAD pressed the molecule through the layer onto the slab and lifted it off in several ways, and DFT relaxed only the highest point of the lowest one or two, with the height of its centre held and springs that keep its bonds from stretching far, which can raise it. A point whose layer then moved by over 0.8 Å is passed over, so the easiest way in may be lower. It lay 4.1 Å from the slab, and at -1.21 eV against the free molecule in rev-vdW-DF2. So no clear barrier over the gas was seen, but the potential may hide one further in. In rev-vdW-DF2 it takes 0.6 eV/Å to hold it there, so it's on a steep slope, and the top lies elsewhere.", "in_rev-vdW-DF2": {"bonded": "Ru to 3 Ru; F to 1 Ru (×4)", "bonded_on_the_clean_face": "Ru to 3 Ru; F to 1 Ru (×4)", "bonds_to_the_slab_Å": {"Ru1–Ru(s)": [2.56, 2.56, 2.77], "F2–Ru(s)": [2.14], "F3–Ru(s)": [2.18], "F5–Ru(s)": [2.19], "F6–Ru(s)": [2.13]}, "own_bonds_Å": {"Ru1–F2": 2.07, "Ru1–F3": 2.01, "Ru1–F4": 1.9, "Ru1–F5": 2.01, "Ru1–F6": 2.01}, "bader_charge_e": -1.64, "bader_charges_e": {"Ru1": 1.4, "F2": -0.62, "F3": -0.62, "F4": -0.55, "F5": -0.62, "F6": -0.61}, "work_function_eV": {"the_layer_alone": 3.84, "with_it": 5.66}, "wavenumbers_cm-1": "82 87 154 157 166 185 198 236 248 259 285 306 336 391 457 470 486 582", "to_the_nearest_spectators_Å": ["F3–H(l) 2.09", "F5–H(l) 2.09", "F5–H(l) 2.42"], "structure_Å": "Ru1 0.00 0.00 2.04; F2 1.79 1.04 2.04; F3 -1.01 1.74 2.06; F4 0.13 0.07 3.93; F5 1.00 -1.74 2.06; F6 -1.74 -1.00 2.16; Ru(s) -1.65 -0.95 0.03; Ru(s) 1.15 -1.03 0.00; Ru(s) -0.32 1.52 0.00; Ru(s) 2.39 1.38 0.01; H(l) 0.28 3.31 2.55; H(l) 3.01 -1.40 2.54; H(l) -0.74 -3.43 2.12"}, "run_times": ["a search for a fragment's layers with the learned potential PET-MAD (120 atoms): 2,572 s on 16 vCPUs (AMD EPYC).", "anneals by molecular dynamics, and relaxations with a learned potential, and not DFT (88 atoms): 100 s on one shared H100.", "relaxations with a learned potential, and not DFT, 2 runs (88 to 94 atoms): 2 s each on one shared H100.", "rev-vdW-DF2 relaxation of a slab in our DFT code, 9 runs (88 to 94 atoms): 51 to 289 s each on 16 vCPUs (AMD EPYC, Intel Xeon).", "rev-vdW-DF2 single point on a slab in our DFT code, with a search for lower electronic states, 6 runs (88 to 94 atoms): 25 to 583 s each on 16 vCPUs (AMD EPYC, Intel Xeon).", "a search for a fragment's poses with the learned potential PET-MAD (70 atoms): 633 s on 16 vCPUs (AMD EPYC).", "a search for a fragment's poses among spectators with the learned potential PET-MAD (94 atoms): 935 s on 16 vCPUs (AMD EPYC).", "r²SCAN+rVV10 single point on a slab in our DFT code, with a search for lower electronic states, 4 runs (88 to 94 atoms): 124 to 1,379 s each on 16 vCPUs (AMD EPYC).", "optB88-vdW single point on a slab in our DFT code, with a search for lower electronic states, 4 runs (88 to 94 atoms): 43 to 357 s each on 16 vCPUs (AMD EPYC, Intel Xeon).", "RPBE single point on a slab in our DFT code, with a search for lower electronic states, 4 runs (88 to 94 atoms): 45 to 255 s each on 16 vCPUs (AMD EPYC).", "rev-vdW-DF2 force constants of an adsorbate by finite differences in our DFT code (94 atoms): 461 s on 16 vCPUs (AMD EPYC).", "rev-vdW-DF2 relaxation with a molecule's height held in our DFT code, with the learned potential PET-MAD choosing the steps, 2 runs (94 atoms): 242 to 296 s each on 16 vCPUs (AMD EPYC)."]}